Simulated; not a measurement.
{"formula": "BiMn6O8(PO4)", "space_group": "F-43m", "property": "magnetocrystalline anisotropy and orbital moments", "method": {"name": "r²SCAN with spin–orbit coupling, by second variation with a local stand-in for r²SCAN's exchange–correlation kernel in the spins' response", "program": "dft", "known_error": "On 20 ferromagnetic metals in our tests, given their measured structures and orders, it had the measured easy direction for 15 and the anisotropy constant within a factor of two for 10, but another order can reverse its sign."}, "notes": ["These values belong to the calculated collinear order, which may well not be the real one, and another order would have others.", "The finest k-mesh has 216 points, with 130 empty bands and a smearing of 0.1 eV.", "By its cubic symmetry the crystal has no anisotropy of second order.", "An element's sites are numbered as they come in the structure.", "The remaining notes are on the crystal's structure and ground state.", "r²SCAN+U can choose the wrong magnetic order, or give one to a crystal that really has none."], "caution": "The crystal's structure or ground state is in some doubt; see the notes after the results.", "structure": {"cell": {"a": 9.706}, "sites": [["Bi", "4a", 0, 0, 0], ["Mn", "24g", 0.0034, 0.25, 0.25], ["P", "4b", 0.5, 0.5, 0.5], ["O", "16e", 0.1432, 0.1432, 0.1432], ["O", "16e", 0.4088, 0.4088, 0.4088], ["O", "16e", 0.8536, 0.8536, 0.8536]], "relaxed_in": "r²SCAN+U (U = 1.7 eV on Mn)", "starting_structure": "a calculated one from the Materials Project"}, "values": {"anisotropy_constant_MJ_per_m3": null}, "ground_state": {"method": "r²SCAN+U", "program": "dft", "energy_above_hull_meV_per_atom": 27, "magnetic_order": "ferromagnetic", "kind_of_order_is_decided_in_this_method": false}, "notes_on_the_results": {"notes": ["None of the figures below is given as a value, since it is an oxide or a halide that comes out as a metal, which is often false and then spoils the anisotropy.", "Spin–orbit coupling is added to the collinear state by second variation. In r²SCAN the spin moments within atomic spheres are Mn 3.66, O2 0.09 μB. This calculation leaves out the U, so its moments and gap differ from the ground state's. The net spin moment gives μ₀M = 1.33 T.", "Orbital moments within atomic spheres, in second variation, with the spins along a, and positive where parallel to the atom's spin: Bi −0.009; Mn −0.010 μB.", "The remaining notes are on the crystal's structure and ground state.", "The gap depends on the magnetic order: on the k-points of the final runs in r²SCAN+U, an order with opposed spins at +10.3 meV per Mn has a gap of about 0.4 eV, where the given order has none.", "The crystal comes out as a metal with its U, which suits insulators: a U favours moments, and an order of charges or orbitals that would open a gap can be missed."]}, "run_times": {"this_property": ["r²SCAN single point with force-theorem magnetic anisotropy (20 atoms, 6×6×6 k-mesh, spin-polarised): 55 s on 16 vCPUs (AMD EPYC)."]}}